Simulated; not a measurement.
{"material": "amorphous Si₈₈H₁₂ at 2.281 g/cm³", "nominal_atomic_percent": {"H": 12.0, "Si": 88.0}, "how_its_cells_were_made": "Learned potentials (NEPs) cooled 6 melts of about 109 atoms (starting temperature 2000 to 2200 K) at 4.7 to 74 K/ps, at the stated density. Of several coolings of each, the amorphous one of lowest energy was annealed by the learned potential PET-MAD. The amorphous ones were 6 from NEP89. VASP, in r²SCAN+rVV10 without spin, then relaxed each glass's atoms at 0 K. Springs hindered gas molecules from forming while it was hot. The density is an input. So fast a quench leaves far more dangling bonds than a real film has, and the composition may really crystallise or unmix.", "cell": "Number 4 of 6. One cell's values scatter about the glass's.", "atoms_in_the_cell": {"H": 12, "Si": 94}, "structure": {"method": "A learned potential's quench, last relaxed in r²SCAN+rVV10 by our DFT code.", "cubic_cell_side_angstrom": 12.452, "positions_angstrom": {"H": [[1.21, 0.56, 1.65], [2.5, 7.13, 2.95], [12.03, 8.37, 5.26], [11.55, 8.17, 2.44], [5.74, 12.28, 11.08], [0.77, 8.64, 3.35], [1.96, 8.21, 0.86], [11.67, 5.98, 2.02], [0.46, 6.4, 3.71], [2.65, 8.71, 11.15], [2.4, 11.38, 11.51], [12.05, 11.02, 1.41]], "Si": [[3.54, 5.94, 9.69], [10.56, 3.24, 8.94], [3.62, 10.75, 0.15], [10.47, 8.46, 10.38], [5.89, 3.45, 11.07], [0.65, 3.28, 1.79], [8.06, 6.98, 4.6], [4.12, 0.07, 6.37], [7.24, 7.02, 11.52], [9.13, 6.53, 10.2], [8.58, 2.02, 8.74], [4.12, 5.81, 0.9], [3.37, 1.45, 9.71], [10.98, 4.3, 5.2], [6.18, 11.55, 8.88], [11.06, 11.73, 5.37], [3.13, 10.7, 2.46], [10.79, 11.31, 0.66], [7.31, 5.98, 1.2], [1.83, 2.69, 12.24], [10.4, 4.63, 10.78], [6.55, 5.46, 7.97], [2.18, 6.89, 1.51], [8.52, 8.8, 3.25], [8.75, 0.9, 10.85], [1.05, 11.17, 8.2], [3.39, 4.86, 7.5], [0.36, 5.51, 1.21], [11.04, 2.35, 1.27], [1.8, 0.05, 6.43], [5.41, 4.87, 6.06], [2.28, 7.96, 9.77], [10.71, 1.77, 5.27], [0.12, 2.19, 8.5], [5.26, 5.79, 11.26], [4.12, 2.12, 11.96], [5.34, 10.73, 3.21], [2.17, 3.25, 8.79], [2.57, 8.29, 6.0], [9.25, 5.12, 3.9], [7.93, 3.26, 3.54], [1.78, 9.49, 4.04], [1.38, 3.28, 4.15], [4.93, 1.58, 4.8], [9.63, 3.88, 0.32], [10.89, 0.82, 11.9], [9.18, 12.1, 2.15], [6.69, 2.94, 5.51], [11.4, 8.35, 6.61], [0.58, 5.34, 4.74], [6.32, 0.34, 3.49], [7.92, 9.08, 7.64], [7.69, 2.52, 12.36], [11.29, 10.57, 7.46], [1.78, 12.22, 10.15], [5.13, 1.08, 8.3], [9.52, 10.09, 9.02], [9.86, 9.28, 12.44], [5.92, 7.88, 8.15], [7.12, 0.58, 1.32], [9.31, 10.82, 4.1], [4.71, 9.68, 9.21], [0.38, 1.41, 10.8], [8.61, 1.68, 6.39], [1.97, 4.49, 10.75], [12.27, 6.57, 7.89], [5.75, 6.69, 4.58], [6.97, 10.95, 6.79], [10.69, 4.9, 7.41], [4.36, 8.84, 11.43], [7.5, 9.37, 12.13], [6.6, 9.21, 1.95], [9.18, 7.7, 6.44], [9.74, 1.74, 3.11], [1.7, 6.19, 6.58], [0.84, 11.57, 4.55], [5.59, 7.07, 2.26], [0.05, 7.42, 10.08], [4.86, 8.21, 6.06], [8.78, 6.04, 7.95], [2.63, 9.47, 8.05], [6.6, 3.79, 1.72], [7.91, 11.17, 10.44], [7.88, 12.28, 5.19], [4.3, 3.53, 1.59], [5.19, 0.06, 0.01], [12.45, 5.53, 11.37], [5.1, 10.46, 5.55], [10.19, 7.99, 1.84], [2.06, 0.3, 2.86], [9.53, 5.77, 1.72], [6.48, 3.13, 8.83], [0.48, 1.96, 6.08], [3.31, 2.33, 3.38]]}}, "density": {"method": "It's an input.", "g_per_cm3": 2.28}, "pressure": {"method": "The static pressure at that density, in r²SCAN+rVV10 by our DFT code.", "known_error": "It was within 1.5 GPa of VASP's in 19 films. It depends on the quench, and isn't a prediction of a deposited film's stress.", "gpa": 1.9}, "thermal_conductivity": {"method": "Calculated by the harmonic theory of Allen and Feldman, in r²SCAN+rVV10 without spin, by our plane-wave PAW DFT code. That relaxed the cell's atoms again at its volume, to 0.003 eV/Å, and found its force constants by perturbation theory, at 500 eV and the k-point (¼, ¼, ¼). They were interpolated to 4×4×4 wavevectors. The long-ranged forces of the Born charges are left out in this cell, where the filled and empty levels at that k-point, which may be a defect's, lie within 0.5 eV, and the levels there are smeared by 0.05 eV. A mode's diffusivity sums its couplings to the others by the heat flux, and we gave that sum's delta function a Gaussian's standard deviation of 1.1 meV, which is four spacings of the lower half of the modes. The modes have Bose–Einstein statistics, and the structure is frozen at every temperature. Anharmonicity, the long free paths of sound waves, any electrons' heat and a film's interfaces are left out.", "known_error": "It failed its check, and can read far too low. For 17 films of silicon nitride, silicon and carbon at room temperature, it gave a median 0.7 of the measured value, and 0.4 to 1.0 for eight in ten. It told them apart no better than one constant does. Hydrogenated silicon came out at a third of the measured value, and a bulk diamond-like carbon at under a tenth. Three carbon films read 0.8 to 1.5 at room temperature, and 0.4 to 0.9 at 100 K.", "cautions": ["Some of these results are doubtful; see the notes after them."], "at_300_k_w_per_m_k": 0.645, "along_x_y_and_z_at_300_k_w_per_m_k": [0.655, 0.62, 0.661], "by_temperature_w_per_m_k": {"100 K": 0.396, "150 K": 0.513, "200 K": 0.58, "250 K": 0.62, "300 K": 0.645, "400 K": 0.673, "500 K": 0.687, "600 K": 0.695}, "notes_on_the_results": {"cautions": ["In this cell, halving or doubling the Gaussian changes the value at 100 K by 12%."]}}, "run_times": ["r²SCAN+rVV10 relaxation, perturbation theory and Allen–Feldman sums in our DFT code (106 atoms): 1,385 s on 16 vCPUs (AMD EPYC)."]}